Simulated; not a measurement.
{"material": "amorphous Zr₆₈Ta₂₂Al₁₀ oxide", "family": "amorphous high-κ oxides", "design": {"base": "Zr", "second": "Al", "second_percent": 10, "third": "Ta", "third_percent": 22, "fourth": null, "fourth_percent": 0, "nitrogen": 0}, "nominal_atomic_percent": {"Al": 3.27, "O": 67.32, "Ta": 7.19, "Zr": 22.22}, "method": "One cell of this glass, which learned potentials quenched from the melt and DFT then relaxed. One cell's values scatter about the glass's. Springs kept the hot anions from pairing. So fast a quench leaves more disorder than a real glass has, and the composition may really crystallise or unmix. VASP then calculated the cells in r²SCAN+rVV10 at one k-point, without spin. A cell counts as relaxed if no force is over 0.15 eV/Å. A learned potential proposes how the ions follow a strain or a field, and directions in which it slides are pinned. That can leave one cell's modulus a fifth too high. The moduli are Voigt's averages, an upper bound. Neighbours are counted within 1.32 times the cation's usual distance to its three nearest anions, and their means are over the cations. The mean bond length averages each kind of bond's median. The formation energy is from the elements' crystals and molecules, whose runs had their own cutoff and k-meshes, with no correction. The electrons' responses are plain r²SCAN's. The spectrum is of independent electrons on a finer mesh, with the empty bands raised by HSE06's shift. Tauc's line is fitted where α is 30,000 to 200,000 per cm, and no gap is given where it ends well below the cells' lowest transitions. The index is at 633 nm, from ε∞ in a finite field, with that spectrum's dispersion.", "check_against_measurements": {"summary": "Against measurements on dense films and bulk glasses of oxides and oxynitrides, this method's mean error, and its root-mean-square error in a change, were: density 1% low and 5% (45 cases); Young's modulus 18% low and 21% (29 cases); index 1% high and 3% (34 cases); dielectric constant κ 3% low and 37% (76 cases); Tauc gap 13% low and 23% (31 cases, and 1 with no value). Over amorphous materials of all sorts, they were 1% high and 2% for 50 bond lengths, and 1% high and 13% for 53 coordination numbers. No formation energy or thermal conductivity was compared.", "properties": {"density": {"bar": "met", "least_change_taken_as_resolved": "12%"}, "Young's modulus": {"bar": "missed, with an error in a change of 21% (23% among films), against a bar of 11% and 64% for predicting no change", "least_change_taken_as_resolved": "26%"}, "refractive index": {"bar": "missed, with an error in a change of 4.1% among films, against a bar of 3.5% and 19% for predicting no change", "least_change_taken_as_resolved": "7%"}, "dielectric constant κ": {"bar": "missed, with an error in a change of 37% (45% among films), against a bar of 15% and 90% for predicting no change", "least_change_taken_as_resolved": "57%"}, "Tauc gap": {"bar": "missed, with an error in a change of 23%, against a bar of 9% and 39% for predicting no change", "least_change_taken_as_resolved": "26%"}, "mean bond length": {"bar": "missed, with an error in a change of 2.7% among films, against a bar of 2% and 22% for predicting no change", "least_change_taken_as_resolved": "4%"}, "mean coordination number": {"bar": "missed, with an error in a change of 13% (15% among films), against a bar of 10% and 69% for predicting no change", "least_change_taken_as_resolved": "17%"}}}, "known_limit": "In the comparison with measurements, five of nine films with much La or Zr had a calculated κ of 1.6 to 1.8 times the measured one, though two of LaLuO₃ had a third too little. So a rise in κ that comes from adding either may not be real.", "atoms_in_the_cell": {"Al": 4, "O": 70, "Ta": 8, "Zr": 22}, "density_g_per_cm3": 6.02, "youngs_modulus_gpa": 120.581, "mean_coordination": 6.206, "mean_bond_length_angstrom": 2.067, "formation_energy_ev_per_atom": -3.432, "bulk_modulus_gpa": 118.137, "shear_modulus_gpa": 45.335, "failures": [], "structure_from_the_learned_potential": {"cubic_cell_side_angstrom": 10.909, "positions_angstrom": {"Al": [[1.812, 2.528, 8.425], [2.16, 5.61, 8.179], [0.025, 4.361, 10.185], [0.644, 2.03, 0.327]], "O": [[5.462, 7.986, 2.073], [1.394, 2.168, 6.688], [0.894, 4.989, 4.383], [9.881, 9.426, 0.146], [1.127, 6.915, 9.021], [7.344, 4.058, 10.199], [0.207, 7.26, 1.123], [8.787, 0.507, 10.208], [7.351, 10.524, 7.661], [3.188, 7.245, 7.537], [2.151, 7.323, 3.133], [7.434, 9.706, 2.267], [5.855, 1.421, 6.882], [8.267, 6.267, 7.085], [0.997, 3.761, 0.64], [4.677, 10.69, 1.578], [4.936, 5.651, 2.57], [8.559, 7.36, 3.922], [3.679, 8.168, 0.095], [4.393, 10.32, 6.629], [1.157, 9.424, 9.862], [0.665, 10.879, 4.631], [8.097, 3.161, 7.574], [8.652, 8.561, 6.083], [9.751, 5.635, 10.225], [9.867, 2.443, 5.493], [1.786, 9.728, 1.909], [0.802, 10.503, 7.396], [9.972, 8.883, 8.415], [3.182, 4.008, 3.347], [7.796, 6.455, 1.346], [7.39, 1.547, 1.088], [9.406, 3.49, 2.655], [8.734, 0.784, 3.251], [9.192, 5.041, 5.172], [0.323, 6.952, 6.56], [2.357, 1.675, 1.251], [0.91, 2.557, 3.732], [2.242, 5.061, 6.428], [9.624, 1.159, 7.85], [4.558, 3.337, 0.288], [5.953, 4.662, 7.56], [2.802, 5.607, 0.766], [4.186, 0.491, 10.137], [10.016, 2.857, 10.335], [2.984, 1.317, 4.295], [1.143, 4.176, 8.808], [10.814, 0.919, 1.455], [3.405, 9.404, 8.785], [3.761, 6.636, 4.897], [8.271, 7.539, 9.658], [6.212, 1.736, 9.558], [7.04, 4.437, 2.888], [6.271, 8.392, 4.434], [5.926, 6.283, 10.013], [6.355, 5.539, 5.02], [5.473, 2.301, 2.794], [0.098, 7.504, 4.26], [9.934, 9.457, 2.878], [2.211, 8.526, 5.738], [6.482, 0.117, 4.383], [4.129, 9.8, 4.145], [3.544, 2.754, 8.475], [9.151, 0.006, 5.642], [3.674, 5.454, 9.116], [7.197, 2.961, 5.091], [5.783, 7.794, 7.245], [1.143, 1.345, 9.633], [6.007, 9.156, 9.307], [4.351, 3.055, 5.465]], "Ta": [[10.906, 0.774, 6.148], [0.526, 8.357, 2.518], [1.85, 6.697, 5.13], [9.536, 6.947, 5.583], [5.585, 9.671, 2.906], [7.371, 4.671, 6.408], [10.339, 3.729, 4.185], [7.697, 5.911, 10.534]], "Zr": [[2.891, 3.766, 1.393], [5.384, 1.513, 0.631], [5.332, 10.9, 8.428], [8.317, 9.664, 4.228], [7.858, 1.398, 6.459], [6.823, 6.568, 3.129], [7.609, 8.536, 7.968], [1.595, 0.716, 2.966], [4.569, 7.558, 9.071], [10.394, 7.677, 10.094], [8.986, 10.853, 1.33], [1.624, 8.6, 7.826], [3.641, 6.971, 1.807], [2.391, 3.335, 5.152], [2.9, 9.997, 10.768], [5.23, 4.079, 3.882], [4.735, 0.848, 5.235], [7.605, 2.433, 2.961], [8.26, 2.345, 9.508], [10.436, 10.683, 9.254], [4.94, 3.928, 9.166], [4.458, 8.336, 5.733]]}}, "structure_relaxed_by_dft": {"cubic_cell_side_angstrom": 10.891, "positions_angstrom": {"Al": [[1.824, 2.514, 8.416], [2.173, 5.607, 8.158], [0.036, 4.347, 10.165], [0.66, 2.025, 0.342]], "O": [[5.451, 7.96, 2.091], [1.388, 2.166, 6.69], [0.875, 5.004, 4.358], [9.886, 9.395, 0.185], [1.137, 6.906, 8.984], [7.343, 4.046, 10.146], [0.189, 7.195, 1.128], [8.755, 0.471, 10.187], [7.333, 10.541, 7.638], [3.217, 7.238, 7.522], [2.105, 7.32, 3.119], [7.403, 9.709, 2.258], [5.818, 1.444, 6.874], [8.254, 6.24, 7.081], [1.013, 3.753, 0.634], [4.643, 10.663, 1.582], [4.929, 5.602, 2.513], [8.55, 7.339, 3.907], [3.686, 8.153, 0.113], [4.394, 10.286, 6.627], [1.146, 9.375, 9.859], [0.657, 10.852, 4.62], [8.066, 3.137, 7.539], [8.618, 8.53, 6.079], [9.745, 5.617, 10.2], [9.855, 2.429, 5.473], [1.767, 9.706, 1.886], [0.822, 10.49, 7.396], [9.933, 8.895, 8.405], [3.166, 4.017, 3.364], [7.823, 6.459, 1.348], [7.38, 1.564, 1.066], [9.408, 3.497, 2.609], [8.695, 0.804, 3.257], [9.169, 5.013, 5.167], [0.319, 6.931, 6.537], [2.369, 1.672, 1.256], [0.918, 2.565, 3.708], [2.242, 5.075, 6.407], [9.617, 1.157, 7.836], [4.555, 3.335, 0.281], [5.929, 4.661, 7.541], [2.771, 5.608, 0.775], [4.171, 0.495, 10.125], [10.017, 2.831, 10.307], [2.971, 1.316, 4.308], [1.162, 4.163, 8.792], [10.793, 0.919, 1.458], [3.401, 9.39, 8.792], [3.757, 6.634, 4.83], [8.271, 7.516, 9.637], [6.196, 1.744, 9.545], [7.046, 4.45, 2.873], [6.276, 8.382, 4.432], [5.915, 6.269, 10.034], [6.333, 5.533, 5.002], [5.454, 2.298, 2.784], [0.083, 7.533, 4.259], [9.886, 9.458, 2.878], [2.217, 8.511, 5.73], [6.468, 0.095, 4.412], [4.108, 9.774, 4.144], [3.555, 2.728, 8.455], [9.139, 10.876, 5.641], [3.675, 5.447, 9.114], [7.168, 2.961, 5.061], [5.79, 7.785, 7.252], [1.167, 1.329, 9.628], [6.019, 9.164, 9.308], [4.343, 3.064, 5.464]], "Ta": [[10.88, 0.776, 6.152], [0.486, 8.346, 2.492], [1.83, 6.701, 5.093], [9.514, 6.922, 5.572], [5.566, 9.654, 2.908], [7.357, 4.657, 6.393], [10.322, 3.724, 4.16], [7.7, 5.894, 10.519]], "Zr": [[2.9, 3.775, 1.401], [5.359, 1.508, 0.632], [5.312, 0.011, 8.413], [8.291, 9.643, 4.233], [7.822, 1.385, 6.418], [6.82, 6.548, 3.111], [7.616, 8.553, 7.972], [1.592, 0.708, 2.973], [4.582, 7.548, 9.073], [10.391, 7.665, 10.083], [8.958, 10.837, 1.337], [1.645, 8.594, 7.811], [3.626, 6.96, 1.824], [2.386, 3.341, 5.157], [2.889, 9.981, 10.772], [5.219, 4.073, 3.882], [4.716, 0.844, 5.237], [7.602, 2.467, 2.915], [8.252, 2.318, 9.482], [10.438, 10.667, 9.257], [4.95, 3.919, 9.149], [4.464, 8.296, 5.734]]}}, "run_times": ["melt and quench on the learned potential PET-MAD-S 1.6 (with VASP's single points, to correct its pressure), 6 runs (98 to 104 atoms): 6,258 to 6,857 s each on 4 vCPUs (AMD EPYC).", "r²SCAN+rVV10 relaxation in VASP, 6 runs (98 to 104 atoms): 348 to 903 s each on 16 vCPUs (AMD EPYC, Intel Xeon).", "r²SCAN response to a field in VASP, 4 runs (98 atoms): 909 to 2,154 s each on 16 vCPUs (AMD EPYC, Intel Xeon).", "r²SCAN+rVV10 force constants in VASP, 4 runs (98 atoms): 414 to 768 s each on 16 vCPUs (AMD EPYC).", "r²SCAN+rVV10 elastic constants in VASP, 5 runs (98 to 104 atoms): 974 to 1,705 s each on 16 vCPUs (AMD EPYC, Intel Xeon).", "HSE06 levels in VASP, 4 runs (98 atoms): 174 to 329 s each on 16 vCPUs (AMD EPYC, Intel Xeon).", "r²SCAN optical spectrum in VASP, 4 runs (98 atoms): 671 to 887 s each on 16 vCPUs (AMD EPYC, Intel Xeon).", "r²SCAN+rVV10 elastic constants in VASP, with no result: 906 s on 16 vCPUs (AMD EPYC)."]}